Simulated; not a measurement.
{"formula": "ZrGeSb", "space_group": "P4/nmm", "property": "plasma frequency and Fermi velocity", "method": {"name": "r²SCAN", "program": "The DFT code and BoltzTraP2 26.3.1", "known_error": "In our tests on 28 metals, its plasma frequencies missed the measured ones by 13% in the median and were mostly too high, most of all in the magnets Fe and FeSn, at 1.7 and 2.6 times the measured."}, "notes": ["BoltzTraP2 interpolated the bands from 400 irreducible k-points. The sums over the Fermi surface are at 300 K, without spin–orbit coupling. The plasma frequency is Drude's, unscreened. All electrons are taken to have one mean free path λ, which isn't calculated. Correlations that make electrons heavier are left out."], "values": {"plasma_frequency_eV": 4.4, "rms_fermi_velocity_1e5_m_per_s": 7.05, "resistivity_times_mean_free_path_1e-16_ohm_m2": 18.8, "lowest_plasma_frequency_eV": 2.34, "highest_plasma_frequency_eV": 5.13, "resistivity_times_mean_free_path_along_best_axis_1e-16_ohm_m2": 14.0, "resistivity_times_mean_free_path_along_worst_axis_1e-16_ohm_m2": 61.7}, "structure": {"origin_choice": 2, "cell": {"a": 3.826, "c": 8.687}, "sites": [["Zr", "2c", 0.25, 0.25, 0.2496], ["Ge", "2a", 0.75, 0.25, 0], ["Sb", "2c", 0.25, 0.25, 0.6113]], "relaxed_in": "r²SCAN", "starting_structure": "a calculated one from the Materials Project"}, "ground_state": {"method": "r²SCAN", "program": "dft", "energy_above_hull_meV_per_atom": 0, "magnetic_order": "none"}, "notes_on_the_results": {"notes": ["The plasma frequency is 5.13 eV in the ab plane and 2.34 along c, with a root mean square of 4.40.", "The resistivity times λ is 14.0 × 10⁻¹⁶ Ω m² in the ab plane and 61.7 along c, with a harmonic mean of 18.8."]}, "run_times": {"this_property": ["r²SCAN single point with band energies, 2 runs (6 atoms, 384 k-points): 6 s (bands at 72 k-points) and 9 s (bands at 165 k-points) on 4 vCPUs (AMD EPYC).", "r²SCAN single point with band energies, 3 runs (6 atoms, 384 k-points): from 5 s (bands at 320 k-points) to 9 s (bands at 400 k-points) on 16 vCPUs, summing to 23 s.", "BoltzTraP2, band interpolation and Boltzmann transport, 3 runs (6 atoms, 4 bands): from 4 s (72 irreducible k-points) to 5 s (400 irreducible k-points) on 4 vCPUs (Intel Xeon), summing to 13 s.", "Together these used 8.0 vCPU-minutes."]}}